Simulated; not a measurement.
{"formula": "Ca2Pt4CuP3", "space_group": "P-4m2", "property": "orbital make-up of the electronic states", "method": {"name": "r²SCAN, with Löwdin's projections of the states", "program": "our DFT code", "known_error": "In our tests on 61 crystals, our DFT code and VASP agreed within 0.05 eV on a centre and 1 point on a share nine times in ten, but another choice of orbitals often changes a share by 10 to 60% of itself, and typically moves a centre by 0.1 eV, or by 0.3 for an early metal's d and 0.7 for a metal's p."}, "notes": ["Our DFT code projects the states on free atoms' orbitals, made orthogonal by Löwdin's method, and our own script averages over energy, so counts and shares are approximate.", "A shell's centre is the mean energy of the middle 80% of its filled states, over all its element's atoms, and its marks are the means around their 10% and 90% points. Its count includes its share of the bonds, so a formally empty shell has one too.", "Energies are from the Fermi level, and states are counted down to −12 eV, or −17 for P 3p. A shell may have gaps between its marks, so its centre is a mean and needn't be a level. Weight in a distant band can pull a mark far out, and the centre too.", "Densities of states are of both spins, and are converged to about 5%, except beside narrow peaks and in dips. Those at the Fermi level are averaged over about 0.1 eV, so beside a steep edge they take in its tail.", "The rest of the states lies in shells that aren't named, such as most elements' outer s, or in no orbital, as between the atoms. Most metals' empty p shells aren't projected on, so their neighbours' counts and shares take in part of that weight.", "The empty d shell of Ca is projected on for the shares, and not for the counts.", "The d shell of Ca is wide enough to take in part of the neighbours' states, so its weight at the Fermi level can be too high.", "These states are calculated without spin–orbit coupling, which would split Pt 5d."], "structure": {"cell": {"a": 4.22, "c": 9.594}, "sites": [["Ca", "2g", 0, 0.5, 0.2559], ["Pt", "1a", 0, 0, 0], ["Pt", "1b", 0.5, 0.5, 0], ["Pt", "2g", 0, 0.5, 0.6292], ["Cu", "1c", 0.5, 0.5, 0.5], ["P", "1d", 0, 0, 0.5], ["P", "2g", 0, 0.5, 0.8684]], "relaxed_in": "r²SCAN", "starting_structure": "a calculated one from the Alexandria database"}, "values": {"filled_shells": {"Pt 5d": {"electrons_per_atom": 8.9, "centre_eV": -4.15, "lower_mark_eV": -6.3, "upper_mark_eV": -1.6}, "Cu 3d": {"electrons_per_atom": 9.8, "centre_eV": -2.89, "lower_mark_eV": -4.7, "upper_mark_eV": -1.6}, "P 3p": {"electrons_per_atom": 3.9, "centre_eV": -4.98, "lower_mark_eV": -7.4, "upper_mark_eV": -0.9}}, "states_at_the_fermi_level_per_eV_per_atom": 0.41, "mean_states_per_eV_per_atom_in_ranges_from_the_fermi_level": {"−1.5 to 0 eV": 0.49, "−0.3 to 0 eV": 0.39, "0 to 0.3 eV": 0.43, "0 to 1.5 eV": 0.34}, "shares_at_the_fermi_level_percent": {"Pt 5d": 38, "P 3p": 29, "Ca 3d": 13, "Cu 3d": 3, "the rest": 16}, "states_at_the_fermi_level_per_eV_per_atom_of_its_element": {"Ca 3d": 0.26, "Pt 5d": 0.39, "Cu 3d": 0.13, "P 3p": 0.4}}, "ground_state": {"method": "r²SCAN", "program": "our DFT code", "energy_above_hull_meV_per_atom": 119, "magnetic_order": "none"}, "notes_on_the_results": {"notes": ["Within 1.5 eV of the Fermi level the density of states, per eV and atom and averaged over about 0.1 eV, is highest (0.60) at −1.30 eV. Within 1.5 eV of the Fermi level it is lowest (0.29) at +1.05 eV."]}, "run_times": {"this_property": ["Our DFT code, r²SCAN single point with density of states, 2 runs (10 atoms, 324 k-points, 1,792-point k-mesh for the density of states): 54 to 64 s each on 16 vCPUs (Intel Xeon).", "Of these, the runs added for the analysis of the shells (methods run: r²SCAN) used 14 vCPU-minutes.", "Of these, the runs added for the analysis of the Fermi level (methods run: r²SCAN) used 17 vCPU-minutes.", "A calculation may also rest on runs that weren't added for it."]}}